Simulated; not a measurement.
{"fragment": "(CH3)3CN", "formula": "C4H9N", "face": "Mo(321)", "about": "Part of a network of reactions for the thermal atomic layer deposition of Mo on itself. The slab was cut from the crystal at rev-vdW-DF2's lattice (a = 3.149 Å), and is 8.2 Å thick, with its lowest 45% of atoms held. It has narrow (110) terraces, between close-packed steps. In rev-vdW-DF2's tests of this slab with Cl, CO and an adatom, a finer k-mesh than the energies' moved an energy of adsorption by up to 0.02 eV (0.9%), a wider cell (where the site was the same) by 0.010 eV (0.5%), and more held layers by 0.007 eV (0.4%), where the percentages are of those energies' mean size.", "method": "Plane-wave PAW DFT. rev-vdW-DF2 made the structures and vibrations, from starts that learned potentials proposed, and r²SCAN+rVV10, optB88-vdW and RPBE are single points on those structures. optB88-vdW is close kin to rev-vdW-DF2, so their agreement shows little, and RPBE has no dispersion, so it binds large fragments too weakly. A star marks what is adsorbed. Each fragment is alone in its cell on a clean face, where a film that grows is crowded and rough. Energies are electronic, with no zero-point energy unless they say so. The slab is Mo66, with its lowest 30 atoms held, in a cell of 1.11 nm² by 25 Å, with a dipole correction. Its k-mesh is 2×2 shifted for structures and 3×3 for energies, which are extrapolated from a Gaussian smearing of 0.2 eV. Each energy had a search for lower electronic states. rev-vdW-DF2's also tested for a magnet, and the other methods have spin only where it found one. Free molecules and solids were relaxed in rev-vdW-DF2 too, in cells and meshes of their own, and each method has one cutoff for them and the slab. Atoms count as bonded within 1.22 times the sum of their covalent radii plus 0.1 Å, and hollows of different stacking aren't told apart. Wavenumbers are with the slab held still, so by the reduced mass the stretch of a bond to one of its atoms is too low, by up to about half where that atom is much the lighter.", "search": "The learned potential PET-MAD relaxed 112 starts, which were made by docking it at random sites. It then tried 96 changes to the lowest. Another learned potential relaxed 144 more starts. DFT relaxed 4 of the proposed structures.", "known_errors": ["Against 9 binding energies of H, O and small molecules on Ru, Rh and Ir, derived from measurements, the mean absolute error was 0.33 eV (29% of the mean size) in rev-vdW-DF2, 0.49 (43%) in r²SCAN+rVV10, 0.33 (29%) in optB88-vdW and 0.29 (25%) in RPBE. In rev-vdW-DF2, all of them were too strong. RPBE's error is mostly that of NH₃ and two alkanes, which it binds too weakly or not at all. In rev-vdW-DF2, 7 differences between them of over 0.2 eV (0.61 on average) were 25% off, and 100% had the right sign. So rev-vdW-DF2 missed our pass mark (0.2 eV and 25%, with differences under 50% off and 85% right in sign). Trends between faces are barely tested. No measured case had a halogen, a precursor or a large ligand, or was on Mo or a compound.", "A random 75 early fragments were searched again, about three times as hard and from another seed. In rev-vdW-DF2 that found a state over 0.1 eV lower (3% of a mean formation energy) in 6 of them, by at most 0.8 eV. The larger ones among them had had about 50 to 65 starts on PET-MAD, where later ones have 112."], "first_starts_that_became_something_else_on_PET-MAD": {"CH3C(CH3)NCH3*": 17}, "formation_energy_eV": {"reaction": "4 CH4(g) + NH3(g) → (CH3)3CN* + 5 H2(g)", "rev-vdW-DF2": 0.82, "r²SCAN+rVV10": 1.0, "optB88-vdW": 0.74, "RPBE": 2.57, "range": "1.83 eV, 143% of their mean size (0.26 eV without RPBE)", "signs": "agree"}, "in_rev-vdW-DF2": {"bonded": "N to 3 Mo", "bonds_to_the_slab_Å": {"N14–Mo(s)": [2.06, 2.09, 2.2]}, "own_bonds_Å": {"C1–C5": 1.53, "C5–C6": 1.54, "C5–C10": 1.53, "C5–N14": 1.49}, "bader_charge_e": -0.94, "bader_charges_e": {"C1": 0.01, "C5": 0.34, "C6": 0.02, "C10": 0.01, "N14": -1.23}, "work_function_eV": {"clean": 4.45, "with_it": 4.03}, "d_band_centre_of_the_bonded_atoms_when_clean_eV": -0.17, "largest_move_of_a_slab_atom_Å": 0.15, "wavenumbers_cm-1": "38 56 72 168 205 222 241 289 297 355 366 480 490 536 762 894 895 908 925 1005 1007 1150 1196 1200 1335 1339 1367 1409 1416 1418 1437 1440 1446 2898 2907 2919 2963 2973 2983 2990 2995 3006", "poses_and_their_eV_above_it_on_the_structures_mesh": [["N to 3 Mo", 0.0], ["N to 3 Mo", 0.09]], "structure_Å": "C1 0.00 0.00 2.82; H2 1.10 0.04 2.69; H3 -0.39 -0.79 2.15; H4 -0.22 -0.29 3.86; C5 -0.64 1.35 2.48; C6 -0.05 2.45 3.38; H7 -0.49 3.43 3.14; H8 -0.25 2.24 4.44; H9 1.04 2.53 3.24; C10 -2.15 1.27 2.68; H11 -2.59 0.50 2.03; H12 -2.39 1.00 3.73; H13 -2.64 2.23 2.45; N14 -0.33 1.72 1.07; Mo(s) -1.49 1.02 -0.66; Mo(s) 1.46 1.43 0.02; Mo(s) -0.57 3.49 0.04"}, "run_times": ["a search for a fragment's poses with the learned potential PET-MAD (80 atoms): 477 s on 16 vCPUs (AMD EPYC).", "relaxations with a learned potential, and not DFT (80 atoms): 17 s on one shared H100.", "rev-vdW-DF2 relaxation of a slab, 5 runs (66 to 80 atoms): 29 to 804 s each on 16 vCPUs (AMD EPYC, Intel Xeon).", "rev-vdW-DF2 single point on a slab, with a search for lower electronic states, 3 runs (66 to 80 atoms): 16 to 757 s each on 16 vCPUs (AMD EPYC, Intel Xeon).", "r²SCAN+rVV10 single point on a slab, with a search for lower electronic states, 2 runs (66 to 80 atoms): 117 to 160 s each on 16 vCPUs (AMD EPYC).", "optB88-vdW single point on a slab, with a search for lower electronic states, 2 runs (66 to 80 atoms): 36 to 176 s each on 16 vCPUs (AMD EPYC, Intel Xeon).", "RPBE single point on a slab, with a search for lower electronic states, 2 runs (66 to 80 atoms): 34 to 118 s each on 16 vCPUs (AMD EPYC, Intel Xeon).", "rev-vdW-DF2 force constants of an adsorbate by finite differences in the DFT code, 3 runs (80 atoms): 385 to 787 s each on 16 vCPUs (AMD EPYC, Intel Xeon)."]}